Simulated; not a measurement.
{"formula": "KAcCuO3", "space_group": "C2/m", "property": "magnetic ordering temperature, exchange couplings and magnons", "method": {"name": "r²SCAN linear response, with a classical Monte Carlo", "program": "The DFT code and UppASD 6.0.2", "known_error": "On insulators it came within a fifth of the measured ordering temperature for 10 of 16 in our first test, but within a quarter for only 3 of 11 in a second, where it gave 0.5 to 5 times the measured one."}, "notes": ["The spins are turned slightly, with all the electrons free to relax, and the energy is mapped on E = −Σ J e·e over pairs of unit vectors, so a positive J favours parallel spins.", "The response is on a k-mesh of 48 points, with 252 empty bands and a smearing of 0.05 eV.", "The response leaves out the U with which the crystal was relaxed.", "The Curie–Weiss temperature is much rougher than an ordering temperature, and can have the wrong sign where couplings compete.", "A coupling's neighbours are the number of such pairs that an atom of its first site has, on average.", "With the same couplings, quantum spins S would have mean-field and Curie–Weiss temperatures (S + 1)/S times as large as these classical ones.", "On Cu, r²SCAN's magnons are probably too high, as Sr₂CuO₂Cl₂'s are by over half.", "The values leave out spin–orbit coupling.", "The remaining notes are on the crystal's structure and ground state.", "In our tests on ten oxides and oxychlorides of divalent Cu, the gap in r²SCAN with a U missed measured ones by 0.4 eV on average, and was from 1.0 too narrow to 0.4 too wide.", "r²SCAN+U can choose the wrong magnetic order, or give one to a crystal that really has none."], "caution": "Some of these results are doubtful; see the notes after them.", "values": {"neel_temperature_K": null, "mean_field_temperature_K": 435, "curie_weiss_temperature_K": -329, "model_keeps_the_order": true, "magnon_bandwidth_meV": 450, "fastest_magnon_speed_km_per_s": 270, "mean_spins_with_what_they_induce_μB": {"Cu": 0.56}, "chief_couplings": [{"pair": "Cu–Cu", "distance_Å": 3.42, "neighbours": 1, "spins": "opposed", "J_meV": -0.6}, {"pair": "Cu–Cu", "distance_Å": 4.03, "neighbours": 2, "spins": "opposed", "J_meV": -48.7}, {"pair": "Cu–Cu", "distance_Å": 4.03, "neighbours": 1, "spins": "opposed", "J_meV": -0.2}, {"pair": "Cu–Cu", "distance_Å": 7.11, "neighbours": 4, "spins": "half opposed", "J_meV": -0.02}, {"pair": "Cu–Cu", "distance_Å": 8.07, "neighbours": 2, "spins": "parallel", "J_meV": 7.4}]}, "structure": {"cell": {"a": 13.631, "b": 4.035, "c": 7.445, "beta": 106.92}, "sites": [["K", "4i", 0.1379, 0, 0.0663], ["Cu", "4i", 0.4932, 0, 0.7259], ["Ac", "4i", 0.1515, 0, 0.5919], ["O", "4i", 0.0071, 0, 0.2897], ["O", "4i", 0.3433, 0, 0.6371], ["O", "4i", 0.3585, 0, 0.2079]], "relaxed_in": "r²SCAN+U (U = 3 eV on Cu)", "starting_structure": "a calculated one from the Alexandria database"}, "ground_state": {"method": "r²SCAN+U", "program": "dft", "energy_above_hull_meV_per_atom": 6, "magnetic_order": "antiferromagnetic"}, "notes_on_the_results": {"notes": ["In this calculation it is an insulator.", "All of one atom's couplings add up to: Cu +112 meV. In such a sum each counts as positive where it favours this order. The model fades them out between 7 and 14 Å, and each sum is of the faded ones, though the chief couplings are given whole. In the model, parallel spins lie 99 meV per spin above this order, with the structure held.", "This order isn't quite stable in the model, but cooling it in UppASD finds nothing that is lower by a thousandth of its energy.", "In a classical Monte Carlo (UppASD) it orders at 41 K, against 435 K in mean field. Its couplings of over a twentieth of the strongest join the spins only into chains. The Monte Carlo's figure then rests on what little holds the order together, and on the shape of the sample that was simulated, so it isn't given as a value. Whether and where the real crystal orders would also depend on quantum fluctuations and on the anisotropy, which is left out.", "The magnons are from linear spin-wave theory without anisotropy. The long waves' speed in the slowest direction couldn't be settled."]}, "run_times": {"this_property": ["r²SCAN single point (24 atoms, 45 k-points, spin-polarised, light settings): 40 s on 16 vCPUs (Intel Xeon).", "r²SCAN single point with exchange couplings (24 atoms, 48 k-points, spin-polarised): 14 min on 16 vCPUs (Intel Xeon).", "UppASD, classical Heisenberg Monte Carlo temperature scan with the model's ground state and spin waves (4 spins and 224 couplings per cell, supercells of some thousands of spins): 45 s on 16 vCPUs (AMD EPYC).", "Together these used 4.1 vCPU-hours."]}}